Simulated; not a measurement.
{"title": "A matched pair for the selective deposition of Ru: Ru(C₆H₆)(chd), with no inhibitor, on Ru(0001) and on SiOCH", "precursor": "Ru(C₆H₆)(chd) [(benzene)(1,3-cyclohexadiene)ruthenium]", "co-reactant": "H₂ [hydrogen]", "series": ["Selective deposition: each precursor, with no inhibitor, on two surfaces. The first is bare Ru(0001), and the second is methylated amorphous SiO₂ (a model of SiOCH), with 2.8 Si–CH₃ and 1.4 OH per nm²", "Selective deposition: Ru(C₆H₆)(chd) [(benzene)(1,3-cyclohexadiene)ruthenium], with no inhibitor, on two surfaces. The first is bare Ru(0001), and the second is each member in turn"], "method": "Plane-wave PAW DFT, on periodic slabs. Learned potentials quenched any glass and proposed the poses and paths, and r²SCAN+rVV10 refined the lowest, so it gives the structures, bond lengths and charges. The other functionals' energies are single points on those structures, with hybrids only where the slab has a gap. A lower pose or path may exist, and only a few sorts of first reaction were searched.", "known_errors": "Such calculations failed our test of whether they predict a measured selectivity. A kinetic rule, which we fixed beforehand, turned their energies into a call of growth on one surface, on the other, or with no selectivity. It was right for 22 of 50 published cases (44%), where always saying “no selectivity” is right for 25. Of the 25 selective cases it got 6 and had 3 backwards, and it called 9 of the other 25 selective. Where all the functionals agreed it was right for 19 of 38. On 24 further cases it got 11, as does that same guess. This tests the slabs, the energies and that rule together, and says nothing of any one energy's accuracy. The simpler comparisons of rates that are given here weren't tested themselves, and neither they nor the methods' agreement should be read as a forecast of whether or where a film grows. Each surface is one small, ideal patch, which is taken to stay as it is. A rate is that of the most reactive site that was found, however scarce, so a face with few such sites can seem as reactive as one with many. Steps, grain boundaries, dirt, later reactions, the precursor's decomposition in the gas and the growth of nuclei are left out, so a ratio of first steps' rates isn't a film's selectivity. This method's transition states missed our check against measurements: r²SCAN+rVV10 put 18 of 19, mostly of small molecules on silicon and metals, lower against the gas than experiments do, and was off by 0.38 eV on average (76% of their mean size, or 3.7 decades in a rate at 250 °C), and rev-vdW-DF2 by 0.30 eV (59%). A second check judged r²SCAN+rVV10's mean errors by pass marks that we fixed beforehand. Its measurements are mostly of small molecules, and its desorptions mostly of weakly bound ones, near 200 K. The 55 free-energy barriers to desorption from metals were 22% off, mostly too high, which passes, but is no better than guessing one value for all (rev-vdW-DF2 was 30% off, mostly too low, and misses). Without Au and Ag r²SCAN+rVV10's error is 32%, which would miss. The 31 on bare oxides and graphite were 18% off, which passes (rev-vdW-DF2 was 29% off, and misses). The 20 prefactors of desorption were 1.5 decades off, mostly too high, which only just passes, but is no better than guessing one value for all. The 16 free-energy barriers to a first reaction on metals were 26% off, mostly too low, which misses (rev-vdW-DF2 was 26% off, mostly too low, and misses). The 14 free-energy barriers to a layer's decomposition on metals were 51% off, mostly too high, which misses, and is no better than guessing one value for all (rev-vdW-DF2 was 50% off, and misses). The worst was four times too high, in a perfect layer that left its fragments no free site, and 3 more layers gave no value. The 10 chances that a precursor reacts at a collision were 4.2 decades off, too high in 8, which misses, and is no better than guessing one value for all (rev-vdW-DF2 was 4.0 decades off, too high in 8, and misses). About half of those references are our estimates from the dose that saturates a face, whereas the calculation is for its best site. The 12 chances that H₂ or CH₄ reacts at a collision with a metal were 1.6 decades off, too high in 12, which passes (rev-vdW-DF2 was 1.0 decades off, too high in 10, and passes). The 43 full layers' densities were 27% off, which misses. On metals the outcome was right for 42 of 43 molecules that react on heating, and 18 of 27 that leave whole, which misses. Another 5 of its slowest cases hadn't ended. No rate was checked for a precursor of Mo, Ru or Hf, on a native oxide, or for any precursor on a layer. The SiOCH slab may not be in its lowest form. ", "definitions": "Energies are electronic ones, in eV, with no zero-point term. A binding energy, a top and a reaction energy count from the surface and the molecule apart, and are negative where they lie lower. A reaction's top is its highest saddle, or what stands in for one, and its products may lie higher still. Its barrier is that top above the whole molecule's bound state, as it's given. No barrier was searched between that state and the gas or a path's start, so the desorption barrier is taken as the binding's size. A reaction's values are those of the site where its path was followed, and its product may lie lower at another. A table of the fastest reaction's rates takes each method's own fastest at each temperature. A star marks what is bound to the surface, and ·H a molecule or ligand that has taken up a hydrogen.", "rates": {"about": "Rates are by transition-state theory, from each named method's energies on r²SCAN+rVV10's structures, with a value for each temperature. The spread is the range of the methods' logarithms. rev-vdW-DF2 and optB88-vdW are close kin, so their agreement shows little. Gases are ideal, with their translation, rigid rotation, symmetry number and spin. Calculated vibrations are r²SCAN+rVV10's harmonic ones, of the whole molecule and of the surface's light atoms that it engages. A small imaginary one counts as real, and any under 50 cm⁻¹ is raised to that. Estimated vibrations come from a rule of ours, which turns a gas's rigid motions into soft vibrations and is fitted to calculated ones, so their prefactors are only typical ones. On 919 calculated states, most of them outside that fit, it misses the free energy's thermal part by 12% on average (about 13-fold in a rate at 280 °C), and by far more with bulky ligands, so it's shifted to match a like calculated state where there is one. Where H₂ meets a precursor's fragment, the estimate for a top or an added product is instead the median of the like calculated ones, which misses those by 7% on average. Every site is taken to cover 0.2 nm², to match the calculated one, to ignore its neighbours and to trap each molecule that strikes it while it's empty. Desorption follows from that by detailed balance. “At once” marks a constant over kT/h, about 10¹³ s⁻¹, where this theory fails and no spread is given. A reaction's rate is how fast an unreacted site is converted for good, if that were its only reaction. A product can fall back until its by-product leaves, or until a further step uses it up, which is assumed to take a second. Only the time that a site spends unreacted is counted, so a rate can exceed that step's. An H atom that splits off an arriving molecule on a metal is assumed not to return. The rate includes the wait for a molecule, so it can't exceed the collisions, and methods that all reach that limit may still differ on the barrier. Tunnelling, other conformers and a weakly bound molecule's free gliding are left out, so the spread isn't the whole error. These are single steps on an ideal face, and not rates of growth.", "celsius": [150, 250, 350], "pressures_Pa": {"precursor": 10, "co-reactant": 100}}, "surfaces": {"Ru(0001)": {"is": "bare Ru(0001)", "work_function_eV": {"r²SCAN+rVV10": 5.15}}, "SiOCH": {"is": "methylated amorphous SiO₂ (a model of SiOCH), with 2.8 Si–CH₃ and 1.4 OH per nm²", "note": "This is one patch of 1.5 nm² of one glass, whose sites differ from each other and from other patches'. It has strained small rings, and hollows about 5 Å deep. Its methyls are all on top, where a real low-k film also has them inside, and often pores.", "slab's_band_edges_from_the_vacuum_eV": {"r²SCAN+rVV10": {"highest_filled": -7.73, "lowest_empty": -1.43}, "HSE06-D3(BJ)": {"highest_filled": -8.57, "lowest_empty": -1.24}}}}, "precursor_on_the_clean_surfaces": {"Ru(0001)": {"cell": "1.01 nm², 64 atoms before the gas, 3×3 k-points and 510 eV", "doubts": ["Some of these results are doubtful; see the notes after them."], "whole_molecule": {"shortest_distances_Å": {"its Ru to the face's Ru": 2.24, "its C to the face's Ru": 2.18}, "its_most_stretched_bond": "Ru–C, by 113%", "bader_charge_of_the_bound_molecule_e": -0.78, "binding_energy_eV": {"r²SCAN+rVV10": -4.02, "rev-vdW-DF2": -3.43, "optB88-vdW": -3.23, "spread": "0.79 eV (20%)"}, "vibrations": "calculated", "desorption": {"log10_prefactor_per_second_at_250_C": 19.8, "log10_rate_constant_per_second": {"r²SCAN+rVV10": [-29.0, -19.7, -13.3], "rev-vdW-DF2": [-21.9, -13.9, -8.5], "optB88-vdW": [-19.6, -12.0, -6.9], "spread": [9.4, 7.7, 6.4]}}}, "fastest_reaction_by_r²SCAN+rVV10_at_250_C": {"equation": "Ru(C₆H₆)(chd) → C₁₂H₁₃Ru* + H*, by C–H scission", "doubts": ["Its top is the highest structure on the lowest way through all that DFT's search calculated, and may be no true saddle.", "Some of these results are doubtful; see the notes after them."], "sort": "scission of one of its C–H bonds", "lengths_at_its_top_Å": {"C–H, parting": 1.62}, "bader_charge_of_the_gas's_atoms_at_its_end_e": -1.18, "barrier_eV": {"r²SCAN+rVV10": 0.5, "rev-vdW-DF2": 0.48, "optB88-vdW": 0.54, "spread": "0.06 eV (12%)"}, "reaction_energy_eV": {"r²SCAN+rVV10": -4.11, "rev-vdW-DF2": -3.49, "optB88-vdW": -3.22, "spread": "0.89 eV (22%)"}, "vibrations": "calculated", "log10_prefactor_per_second_at_250_C": 13.5, "notes_on_the_results": {"doubts": ["An approximate top stands in for its transition state, so its rate is rough. By r²SCAN+rVV10 at 250 °C its H could return within a second, so its rate holds only if that H is carried off.", "On its path the molecule comes near its periodic image, so the values include that contact."]}}, "log10_rate_of_the_fastest_reaction_per_site_per_second": {"r²SCAN+rVV10": [4.2, 4.2, 4.1], "rev-vdW-DF2": [4.2, 4.2, 4.1], "optB88-vdW": [4.2, 4.2, 4.1], "spread": [0.0, 0.0, 0.0]}, "other_reactions": [{"equation": "Ru(C₆H₆)(chd) → Ru(chd)* + C₆H₆*", "doubts": ["Some of these results are doubtful; see the notes after them."], "r²SCAN+rVV10": {"reaction_energy_eV": -4.12}, "notes_on_the_results": {"doubts": ["At 250 °C its product mostly falls back.", "One of its bonds parts where no saddle was located, so its saddle is that of another stage.", "On its path the molecule comes near its periodic image, so the values include that contact."]}}], "notes_on_the_results": {"doubts": ["The bound molecule comes within 2.1 Å of its periodic image, so its energy includes that contact.", "The bound molecule has a bond far longer than in the gas (Ru–C, by 113%), so it's only loosely called whole. Its binding, and the barriers that count from it, are those of a molecule that has already opened or partly come apart."]}}}, "co_reactant_on_the_clean_surface": {"Ru(0001)": {"cell": "1.01 nm², 64 atoms before the gas, 3×3 k-points and 510 eV", "doubts": ["Some of these results are doubtful; see the notes after them."], "whole_molecule": {"shortest_distances_Å": {"its H to the face's Ru": 1.7}, "its_most_stretched_bond": "H–H, by 28%", "bader_charge_of_the_bound_molecule_e": -0.07, "binding_energy_eV": {"r²SCAN+rVV10": -0.68, "rev-vdW-DF2": -0.51, "optB88-vdW": -0.43, "spread": "0.25 eV (37%)"}, "vibrations": "calculated", "desorption": {"log10_prefactor_per_second_at_250_C": 14.7, "log10_rate_constant_per_second": {"r²SCAN+rVV10": [7.1, 8.5, 9.5], "rev-vdW-DF2": [9.1, 10.2, 10.9], "optB88-vdW": [10.1, 11.0, 11.6], "spread": [3.0, 2.5, 2.1]}}}, "fastest_reaction_by_r²SCAN+rVV10_at_250_C": {"equation": "H₂ → H* + H*", "doubts": ["Some of these results are doubtful; see the notes after them."], "sort": "scission of its H–H bond", "lengths_at_its_top_Å": {"H–H, parting": 1.17}, "bader_charge_of_the_gas's_atoms_at_its_end_e": -0.56, "barrier_eV": {"r²SCAN+rVV10": 0.02, "rev-vdW-DF2": 0.03, "optB88-vdW": 0.04, "spread": "0.02 eV"}, "top_eV": {"r²SCAN+rVV10": -0.66, "rev-vdW-DF2": -0.48, "optB88-vdW": -0.38, "spread": "0.28 eV (42%)"}, "reaction_energy_eV": {"r²SCAN+rVV10": -1.38, "rev-vdW-DF2": -1.17, "optB88-vdW": -1.04, "spread": "0.34 eV (25%)"}, "vibrations": "calculated", "notes_on_the_results": {"doubts": ["By r²SCAN+rVV10 at 250 °C its H could return within a second, so its rate holds only if that H is carried off."]}}, "log10_rate_of_the_fastest_reaction_per_site_per_second": {"r²SCAN+rVV10": [6.3, 6.2, 6.2], "rev-vdW-DF2": [6.3, 6.2, 6.2], "optB88-vdW": [6.3, 6.2, 6.2], "spread": [0.0, 0.0, 0.0]}, "notes_on_the_results": {"doubts": ["The bound molecule has a bond far longer than in the gas (H–H, by 28%), so it's only loosely called whole."]}}}, "co_reactant_on_what_the_precursor_leaves_at_250_C": {"SiOCH": {"the_fragment": "It's the product of O–H* + Ru(C₆H₆)(chd) → O–Ru(C₆H₆)(chd·H)*. The fragment is taken as given. By r²SCAN+rVV10 at 250 °C and 10 Pa it forms at 10^-5.1 s⁻¹ for each site, and falls back at 10^4.5 s⁻¹. ·H₂ marks a ligand that has taken up two hydrogens. An atom that is called the face's may be the fragment's.", "cell": "1.45 nm², 136 atoms before the gas, 1×1 k-points and 540 eV", "whole_molecule": {"shortest_distances_Å": {"its H to the face's H": 2.45}, "bader_charge_of_the_bound_molecule_e": 0.0, "binding_energy_eV": {"r²SCAN+rVV10": -0.07, "rev-vdW-DF2": -0.07, "optB88-vdW": -0.1, "HSE06-D3(BJ)": -0.08, "ωB97M-V": -0.09, "spread": "0.03 eV"}, "vibrations": "calculated", "desorption": {"log10_rate_constant_per_second": {"r²SCAN+rVV10": ["at once", "at once", 13.0], "rev-vdW-DF2": ["at once", 13.0, 13.0], "optB88-vdW": [12.7, 12.8, 12.8], "HSE06-D3(BJ)": [12.9, 12.9, 12.9], "ωB97M-V": [12.9, 12.9, 12.8], "spread": [null, null, 0.2]}}}, "fastest_reaction_by_r²SCAN+rVV10_at_250_C": {"equation": "Ru(C₆H₆)(chd·H)* + H₂ → Ru(chd·H)(H₂)* + C₆H₆, with further changes of bonds", "sort": "displacement of the fragment's C₆H₆", "lengths_at_its_top_Å": {"Ru–C, parting": 2.57, "Ru–H, forming": 1.82}, "barrier_eV": {"r²SCAN+rVV10": 1.22, "rev-vdW-DF2": 1.24, "optB88-vdW": 1.21, "HSE06-D3(BJ)": 1.13, "ωB97M-V": 1.24, "spread": "0.11 eV (9%)"}, "top_eV": {"r²SCAN+rVV10": 1.15, "rev-vdW-DF2": 1.17, "optB88-vdW": 1.11, "HSE06-D3(BJ)": 1.04, "ωB97M-V": 1.15, "spread": "0.13 eV (11%)"}, "reaction_energy_with_the_by_product_in_the_gas_eV": {"r²SCAN+rVV10": 1.21, "rev-vdW-DF2": 1.12, "optB88-vdW": 1.19, "HSE06-D3(BJ)": 1.16, "ωB97M-V": 1.36, "spread": "0.24 eV (20%)"}, "desorption_barrier_of_the_by_product_eV": {"r²SCAN+rVV10": 0.55, "rev-vdW-DF2": 0.46, "optB88-vdW": 0.64, "HSE06-D3(BJ)": 0.56, "ωB97M-V": 0.6, "spread": "0.18 eV (33%)"}, "vibrations": "calculated", "log10_prefactor_per_second_at_250_C": 12.2, "notes_on_the_results": {"doubts": ["Bonds other than its own changed too, and the energies include that.", "A path with a saddle 0.27 eV lower was passed over, for its poorer product or its other stages."]}}, "log10_rate_of_the_fastest_reaction_per_site_per_second": {"r²SCAN+rVV10": [-8.3, -5.7, -3.9], "rev-vdW-DF2": [-8.4, -5.8, -4.0], "optB88-vdW": [-7.8, -5.2, -3.5], "HSE06-D3(BJ)": [-7.0, -4.6, -3.0], "ωB97M-V": [-8.3, -5.6, -3.9], "spread": [1.4, 1.2, 1.0]}, "other_reactions": [{"equation": "Ru(C₆H₆)(chd·H)* + H₂ → RuH(C₆H₆)(chd·H)* + H*, with that H on an atom that held the fragment", "r²SCAN+rVV10": {"top_eV": 1.23}, "notes_on_the_results": {"doubts": ["At its path's end the fragment's metal has lost its last bond to the face, which the equation doesn't show."]}}, {"equation": "Ru(C₆H₆)(chd·H)* + H₂ → RuH(C₆H₆)* + chd·H₂", "doubts": ["Some of these results are doubtful; see the notes after them."], "r²SCAN+rVV10": {"top_eV": 1.36, "reaction_energy_with_the_by_product_in_the_gas_eV": 0.9, "the_same_with_the_product_settled_to_a_lower_form_which_the_rates_do_not_use_eV": 0.66}, "notes_on_the_results": {"doubts": ["Its top has no imaginary vibration among the atoms that were moved, so it's very flat, or needs more of the face to move.", "Its saddle is very loose, or another motion's."]}}]}}, "comparison": {"about": "These are calculated steps on ideal slabs, and no forecast of whether or where a film grows, even where the methods agree. A rule that we built on such steps called 22 of 50 published cases of selective deposition rightly (44%), where always saying “no selectivity” gets 25. What follows comes from the same states as the rates above. The precursor's uptake is how often an empty site gains it for at least a second. Where the bound molecule stays that long, every collision is assumed to count, less any that a calculated saddle before that state turns back. Otherwise it's the collisions times the chance of its likeliest reaction that leaves its central atom there. It has a range where a product can fall back or carry that atom off, or where the whole molecule, if it ignored its neighbours, would fill most sites but leaves within a second, as the further step that uses that state up takes a second or no time. Where r²SCAN+rVV10 has a by-product leave within that second, its calculated exit is the further step, and gives no range.", "log10_of_the_precursor's_uptake_on_Ru(0001)_over_that_on_SiOCH": {"r²SCAN+rVV10": ["9.9 to 12.4", "9.2 to 13.8", "8.8 to 14.7"], "rev-vdW-DF2": ["11.1 to 14.4", "10.2 to 15.4", "9.6 to 16.1"], "optB88-vdW": ["7.2 to 10.0", "7.1 to 11.8", "6.9 to 13.1"], "spread": [4.4, 3.6, 3.0]}, "at_250_C": "By r²SCAN+rVV10, on Ru(0001) the precursor binds by 4.0 eV and stays, and is assumed to be taken up at every collision, which is an upper limit, as any barrier on its way in is left out. On Ru(0001) its bound state already has a bond far longer than in the gas, and so is partly reacted. On SiOCH the precursor is taken up by reacting (O–H* + Ru(C₆H₆)(chd) → O–Ru(C₆H₆)(chd·H)*), at about 10^-10 s⁻¹, or at about 10^-5 s⁻¹ if that product, which can fall back, is used up at once. On SiOCH that reaction may have an easier way than the one that is given, so the rate may be too low. Its calculated uptake is at least tenfold faster on Ru(0001) by all 3 methods."}}